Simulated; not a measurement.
{"formula": "HgMnBr3", "space_group": "C2/m", "property": "relaxed structure and formation energy", "method": {"name": "r²SCAN+U+rVV10 (U = 1.7 eV on Mn)", "program": "dft", "known_error": "On oxides and halides with a U in our tests, it missed measured formation enthalpies by 0.03 eV per atom and volumes by 2% on average. Its competing phases and elements may have used any of our builds. Put on one zero, their energies agreed within 0.13 meV per atom in nine of ten, but about one magnetic run in fifty ended in another state."}, "notes": ["A learned potential took the relaxation's first steps, and DFT finished it. No distortion of lower symmetry was looked for, except any that an order of spins or orbitals brings, so the crystal may be unstable against one.", "The values with spin–orbit coupling rest on a further run, with no atom moved and the spins started along c. All the others leave it out.", "The hull is built from a list of measured and predicted phases of these elements, in the same method. Most of those were relaxed by a learned potential and then loosely by DFT, which in a few left the potential's cell as it was.", "The energies of the metals with a U, and of O₂, F₂ and Cl₂, each have a shift that is fitted to measured formation enthalpies.", "A label such as Br1 counts that element's sites, in the structure's order.", "The formation energy is relative to solid Hg, Mn's fitted energy and solid Br₂.", "Our list of phases has no other structure of this formula, so none was compared.", "Its gap is called direct or indirect in the zone of the magnetic cell, which is twice as large as the crystal's primitive cell and folds its bands.", "In our tests on five chlorides and bromides, the gap in r²SCAN with a U was up to 1.5 eV too narrow.", "r²SCAN+U+rVV10 can choose the wrong magnetic order, or give one to a crystal that really has none."], "values": {"formation_energy_eV_per_atom": -0.928, "energy_above_hull_meV_per_atom": 25, "band_gap_eV": 2.52, "gap_is_direct": false, "least_direct_gap_eV": 2.54, "density_g_per_cm3": 5.92, "volume_Å3_per_atom": 27.76, "magnetic_order": "antiferromagnetic", "kind_of_order_is_decided_in_this_method": true, "net_moment_μB_per_formula_unit": 0.0, "formation_energy_with_spin_orbit_eV_per_atom": -0.921, "band_gap_with_spin_orbit_eV": 2.51, "dimensions_of_bonding": 3, "is_polar": false, "nearest_neighbours_Å": {"Hg–Br": 2.58, "Hg–Hg": 2.58, "Mn–Br": 2.63}, "neighbours": {"Hg": "1 Hg at 2.58 Å and 5 Br (1 at 2.58, 2 at 3.36 and 2 at 3.37 Å)", "Mn": "6 Br at 2.63 to 2.74 Å [MnBr₆ octahedron, angles 84 to 93°]", "Br1": "3 Mn (1 at 2.64 and 2 at 2.74 Å)", "Br2": "3 Hg (1 at 2.58 and 2 at 3.37 Å) and 1 Mn at 2.72 Å", "Br3": "2 Mn at 2.63 and 2.64 Å (90° apart) and 2 Hg at 3.36 Å"}, "shortest_distances_of_other_pairs_Å": {"Mn–Mn": 3.72}, "lowest_mixture_of_other_formulas": [{"formula": "MnBr2", "space_group": "P-3m1", "share_of_atoms": 0.6, "formation_energy_eV_per_atom": -1.259, "structure_is_from": "the Materials Project"}, {"formula": "HgBr", "space_group": "I4/mmm", "share_of_atoms": 0.4, "formation_energy_eV_per_atom": -0.492, "structure_is_from": "the Materials Project"}], "energy_above_that_mixture_meV_per_atom": 25}, "structure": {"cell": {"a": 12.132, "b": 5.484, "c": 8.393, "beta": 96.06}, "sites": [["Hg", "4i", 0.0953, 0, 0.445], ["Mn", "4i", 0.3581, 0, 0.0645], ["Br", "4i", 0.151, 0, 0.931], ["Br", "4i", 0.2955, 0, 0.3658], ["Br", "4i", 0.4406, 0, 0.7856]], "relaxed_in": "r²SCAN+U+rVV10 (U = 1.7 eV on Mn)", "before_relaxation": {"source": "a calculated one from the Alexandria database", "space_group": "C2/m", "cell": {"a": 12.4, "b": 5.543, "c": 8.802, "beta": 93.56}, "sites": [["Hg", "4i", 0.0964, 0, 0.4446], ["Mn", "4i", 0.3578, 0, 0.0611], ["Br", "4i", 0.1603, 0, 0.9391], ["Br", "4i", 0.2935, 0, 0.3582], ["Br", "4i", 0.4508, 0, 0.7982]]}}, "notes_on_the_results": {"notes": ["Through its 5 Br, Hg shares edges with 4 Hg, and corners with 7 Mn. Through its 6 Br, Mn shares edges with 3 Mn, and corners with 7 Hg and 2 Mn (Mn–Br–Mn 175°).", "Occupations of the d shells' natural orbitals, out of 1 for each spin, with U = 1.7 eV on Mn: Mn, majority 1.00 × 3, 0.99 × 2 and minority 0.11, 0.09, 0.03, 0.02 × 2."]}, "run_times": {"relaxation_and_ground_state": ["The learned potential PET-OMat, first guess at the structure, which DFT may not use (10 atoms): 12 s on 4 vCPUs (AMD EPYC).", "r²SCAN+U+rVV10 single point, 6 runs (10 atoms, spin-polarised): from 15 s (36 k-points) to 25 s (48 k-points, light settings) on 4 vCPUs (Intel Xeon), summing to 2.2 min.", "r²SCAN+U+rVV10 single point, 13 runs (spin-polarised): from 6 s (20 atoms, 18 k-points, light settings) to 36 s (20 atoms, 96 k-points) on 16 vCPUs (Intel Xeon), summing to 2.8 min.", "r²SCAN+U+rVV10 relaxation, 2 runs (10 atoms, 36 k-points, spin-polarised): 16 s (2 steps) and 20 s (8 steps) on 16 vCPUs (Intel Xeon).", "r²SCAN+U+rVV10 single point with band energies, 5 runs (20 atoms, spin-polarised): from 9 s (12 k-points, bands at 13 k-points) to 74 s (96 k-points, bands at 54 k-points) on 16 vCPUs (Intel Xeon), summing to 3.5 min.", "r²SCAN+U+rVV10+SOC single point with band energies (20 atoms, 12 k-points, bands at 13 k-points): 40 s on 16 vCPUs (Intel Xeon).", "Together these used 2.2 vCPU-hours."]}}